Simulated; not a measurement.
{"subject": "Diffusion of one Hf adatom on Co(0001)", "series": ["Adatoms on Co(0001), in which the adatom changes", "Hf adatoms on metals' close-packed faces, in which the substrate's metal changes"], "substrate": "The cell has Co₆₄ and one adatom, in 10.06 × 10.06 Å at 60°, and is 22.0 Å high. It was cut from the hcp crystal (a = 2.516 Å in RPBE, and r²SCAN+rVV10's c/a of 1.626), with close-packed rows along x, and its lowest 32 atoms are held. In RPBE the slab's moments of over 0.3 μB are all parallel. The clean slab was relaxed in each semilocal method, also from one random shake, which found nothing lower by over 0.02 eV. No other reconstruction was tried, whatever the real face does.", "method": {"RPBE": "Plane-wave PAW in the DFT code, with a cutoff of 420 eV (the middle of a smooth one), 3 × 3 k-points centred on Γ, Gaussian smearing of 0.15 eV extrapolated to zero, and a dipole correction. Spin is collinear, with a free moment. Each site and saddle is converged to 0.03 eV/Å on DFT's own forces, and each saddle's DFT curvature along its path is negative or nearly zero, unless a doubt says otherwise. Forces had an SCF tolerance of 1e-6 eV an atom, which is looser than the default. Each energy had the default, and the program's search for lower electronic states. In a magnetic slab that search keeps the order of the slab's moments.", "r²SCAN+rVV10": "Converged in the same way at its own lattice constant (-2.1%), with a cutoff of 510 eV. Its points began at RPBE's, and it had no search of its own for other sites or paths.", "search": "The learned potential PET-OMat-S v1.0.0, corrected to this case's 10 RPBE points, proposed the structures. From 6 unlike places it found 2 sites and traced 2 paths between sites, and 4 exchanges with one surface atom, of which DFT followed the lowest if it came within about 0.6 eV of the hops. Every energy here is DFT's, but which sites a saddle joins, and the stability of each point in other directions, rest on that corrected potential. An exchange that DFT didn't follow can still end far below the adatom's lowest site.", "left_out": "The energies have no zero-point or thermal part, and no spin–orbit coupling. The cell is neutral, and the surface has no defects but those named."}, "known_errors": ["Against 87 measured barriers on flat faces, mostly of metals, r²SCAN+rVV10's median error is 26% (0.08 eV), more often too high than too low, which misses our mark of 20%. Between cases that share an adatom or a substrate and differ by over 0.1 eV, it has the right order in 169 of 186 pairs, with a mean error of 47% of the mean difference. The measurements have errors too, and those of different laboratories sometimes differ severalfold. On the 67 that all three have, the median errors are 25% in r²SCAN+rVV10, 26% in PBEsol and 19% in RPBE.", "Against 26 measured adsorption energies of metal atoms, nearly all on metals, r²SCAN+rVV10's median error is 26% (0.53 eV; always guessing the measured median gives 15%), and it binds too strongly in 21. That misses our mark of 10%.", "A harder search from other starts, begun on another potential, was made for 24 random cases of this sort. It changed none of 31 barriers by over 0.03 eV, and 2 more had a value in only one of the searches. Rearranged structures are only met by chance, and it met one over 0.1 eV below the usual search's lowest in 1 of those cases. In one its lowest site was 1.6 eV (20%) higher.", "In 15 random cases on flat metals, two more layers with a finer k-mesh and more vacuum changed barriers by a mean of 0.01 eV (2% of their mean size) and at most 0.03 eV, and adsorption energies by a mean of 0.04 eV (1% or less of their mean size) and at most 0.14 eV. In 1 case the larger cell gave no barrier. In one more the two cells' lowest sites were unlike structures, 2.8 eV apart.", "In 11 random cases on flat metals, a wider cell changed barriers by a mean of 0.01 eV (3% of their mean size) and at most 0.07 eV, and adsorption energies by a mean of 0.04 eV (1% of their mean size) and at most 0.11 eV. In one more the two cells' lowest sites were unlike structures, 1.1 eV apart."], "meanings": "An adsorption energy is from the clean slab and the free atom, and is negative where the atom binds. A barrier for hopping is the highest saddle on the lowest route that was found from the adatom's lowest site to a copy of it, less that site's energy. A structure counts as rearranged, and not as a site, if an atom of the slab has left its place, or if the adatom lies over 2 Å below where it would touch the slab from above (by covalent radii).", "energies_eV": {"barrier for hopping, in the easiest direction": {"RPBE": 0.195, "r²SCAN+rVV10": 0.162}, "adsorption energy": {"RPBE": -5.609, "r²SCAN+rVV10": -6.341}}, "rates_per_second": {"about": "At 25, 100, 250 and 400 °C, for crossing one copy of that saddle from the site that its barrier counts from, by transition-state theory with no tunnelling or recrossing. Every method takes RPBE's prefactors, which treat the adatom alone, on a held slab, as a quantum harmonic oscillator. The prefactors haven't been checked against measurements, and an error of 0.1 eV in a barrier changes a rate 49-fold at 25 °C and 5.6-fold at 400 °C.", "hopping, in the easiest direction": {"prefactor": "1.5e12, 1.5e12, 1.5e12, 1.5e12 (from vibrations of 1.7, 1.7 and 4.7 THz at the site, and 1.9 and 4.6 THz across the saddle)", "note": "The barrier is under 3 kT from 400 °C in r²SCAN+rVV10. The motion is then no longer by separate hops, and the rate is only a scale.", "RPBE": "7.7e8, 3.6e9, 2.0e10, 5.3e10", "r²SCAN+rVV10": "2.8e9, 9.9e9, 4.2e10, 9.4e10"}}, "routes_in_RPBE": {"barrier for hopping, in the easiest direction": "Routes of this height span the whole plane. On the corrected potential one of them has 2 moves, of 1.5 and 1.5 Å, and advances by (-1.3, -2.2) Å."}, "sites_and_saddles_in_RPBE": {"lowest site": {"place": "an hcp hollow (above an atom of the second layer)", "nearest_neighbours_A": "3 Co at 2.38", "height_over_the_clean_slab's_outermost_atom_A": 1.83, "most_displaced_atom_of_the_slab": "Co, by 0.07 Å", "adatom's_Bader_charge_e": 0.98, "adatom's_Hirshfeld_moment_muB_along_the_top_layer's": -0.59, "change_in_the_work_function_eV": -1.12, "atoms_around_the_adatom_A": "Hf 0.00 0.00 0.00; Co 1.31 -0.76 -1.83; Co 0.00 1.52 -1.83; Co -1.32 -0.76 -1.83; Co 2.49 1.44 -1.80; Co 0.00 -2.88 -1.80; Co -2.49 1.44 -1.80; Co 0.00 0.00 -3.80"}, "saddle of the hop": {"energy_over_the_lowest_site_eV": 0.195, "place": "0.3 Å from a bridge", "nearest_neighbours_A": "2 Co at 2.33, 1 Co at 2.59", "height_over_the_clean_slab's_outermost_atom_A": 1.85, "most_displaced_atom_of_the_slab": "Co, by 0.09 Å", "adatom's_Bader_charge_e": 0.96, "adatom's_Hirshfeld_moment_muB_along_the_top_layer's": -0.61, "change_in_the_work_function_eV": -1.12, "adatom's_rough_share_of_the_motion_along_the_path": 0.91, "atoms_around_the_adatom_A": "Hf 0.00 0.00 0.00; Co 0.92 1.01 -1.88; Co -0.42 -1.31 -1.88; Co -1.64 0.94 -1.78; Co 2.10 -1.22 -1.79; Co -0.39 3.11 -1.82; Co -2.90 -1.23 -1.83; Co 0.88 -0.51 -3.82; Co 3.38 0.94 -1.84; Co 0.87 -3.41 -1.84; Co -0.40 1.67 -3.83"}, "other site 1": {"energy_over_the_lowest_site_eV": 0.176, "place": "an fcc hollow (above no atom of the second layer)", "nearest_neighbours_A": "3 Co at 2.39", "height_over_the_clean_slab's_outermost_atom_A": 1.87, "most_displaced_atom_of_the_slab": "Co, by 0.05 Å", "adatom's_Bader_charge_e": 0.97, "adatom's_Hirshfeld_moment_muB_along_the_top_layer's": -0.61, "change_in_the_work_function_eV": -1.14, "atoms_around_the_adatom_A": "Hf 0.00 0.00 0.00; Co 0.00 -1.50 -1.86; Co -1.30 0.75 -1.86; Co 1.30 0.75 -1.86; Co -2.50 -1.44 -1.83; Co 2.50 -1.44 -1.83; Co 0.00 2.89 -1.83; Co -1.26 -0.73 -3.85; Co 1.26 -0.73 -3.85; Co 0.00 1.46 -3.85"}}, "clean_surface": {"work_function_eV": {"RPBE": 4.75, "r²SCAN+rVV10": 5.11}, "top_layer's_d_band_centre_from_the_Fermi_level_eV": {"RPBE": {"Co": -1.36}}, "largest_Hirshfeld_moment_of_an_atom_muB": {"RPBE": 1.77, "r²SCAN+rVV10": 1.87}}, "free_atom": {"moment_muB": {"RPBE": 2.0, "r²SCAN+rVV10": 2.0}}, "run_times": ["r²SCAN+rVV10 relaxation of a bulk metal in the DFT code (2 atoms): 14 s on 8 vCPUs (AMD EPYC).", "r²SCAN+rVV10 relaxation of a clean slab (64 atoms): 1,000 s on 16 vCPUs (AMD EPYC).", "RPBE relaxation of a bulk metal in the DFT code (2 atoms): 13 s on 8 vCPUs (AMD EPYC).", "RPBE relaxation of a clean slab, 2 runs (64 atoms): 28 to 134 s each on 16 vCPUs (AMD EPYC).", "search for sites and paths on the learned potential PET-OMat-S v1.0.0 (65 atoms): 256 s on 8 vCPUs (AMD EPYC).", "RPBE single points that steer the search in the DFT code, 2 runs (65 atoms): 254 to 483 s each on 16 vCPUs (AMD EPYC 9755, Intel Xeon).", "search for sites and paths on the learned potential PET-OMat-S v1.0.0, corrected to the DFT points so far, 3 runs (65 atoms): 67 to 186 s each on 8 vCPUs (AMD EPYC, Intel Xeon).", "RPBE points that settle a minimum, and its search for lower states, in the DFT code, 2 runs (65 atoms): 513 to 544 s each on 16 vCPUs (AMD EPYC 9755, Intel Xeon Platinum 8488C).", "RPBE points that settle a saddle, and its search for lower states, in the DFT code (65 atoms): 402 s on 16 vCPUs (Intel Xeon).", "RPBE single point of a clean slab, with the search for lower states, in the DFT code (64 atoms): 142 s on 16 vCPUs (AMD EPYC).", "RPBE states of a free atom in the DFT code (1 atoms): 27 s on 8 vCPUs (AMD EPYC).", "RPBE single points for the adatom's vibrations in the DFT code, 2 runs (65 atoms): 273 to 628 s each on 16 vCPUs (AMD EPYC, Intel Xeon).", "r²SCAN+rVV10 single point of a clean slab, with the search for lower states, in the DFT code (64 atoms): 250 s on 16 vCPUs (AMD EPYC).", "r²SCAN+rVV10 states of a free atom in the DFT code (1 atoms): 101 s on 8 vCPUs (AMD EPYC).", "r²SCAN+rVV10 points that settle a minimum, and its search for lower states, in the DFT code, 2 runs (65 atoms): 689 to 814 s each on 16 vCPUs (AMD EPYC, Intel Xeon 6975P-C).", "r²SCAN+rVV10 points that settle a saddle, and its search for lower states, in the DFT code (65 atoms): 1,119 s on 16 vCPUs (Intel Xeon)."]}